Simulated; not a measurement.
{"formula": "BaBPO5", "space_group": "P3_221", "property": "surface energy and band edges", "of": {"face": "(2 1 -3 0)", "terminations": ["O, with half a plane of O at 0.33 Å, BaP (out of Ba2BP2O2) at 0.92 Å, O (out of 3 O) at 1.73 Å, O (out of BO2) at 2.06 Å, O at 2.34 Å, half a plane of O at 2.67 Å, BaBP (out of Ba2BP2O2) at 3.24 Å, BO2 at 3.45 Å, O at 3.57 Å, 3 O at 4.00 Å, O at 4.19 Å, BO (out of BO2) at 4.35 Å and BaP at 4.58 Å beneath it as cut", "O (out of BO2), with BaPO2 (out of Ba2BP2O2) at 1.13 Å, O at 1.34 Å, half a plane of O at 1.60 Å, BaP at 2.08 Å, BO (out of BO2) at 2.34 Å, O at 2.47 Å, 2 O (out of 3 O) at 2.69 Å, O at 3.09 Å, BO2 at 3.21 Å, BaBPO2 (out of Ba2BP2O2) at 3.46 Å, O at 3.67 Å, half a plane of O at 3.93 Å and BaP at 4.42 Å beneath it as cut"]}, "method": {"name": "r²SCAN on a slab, with HSE06 for the band edges that are marked so", "program": "dft", "known_error": "In our tests on ten faces, ionisation energies were on average 0.4 eV off in HSE06 and 0.8 in r²SCAN, and up to 1.1 and 1.7 too low (MgO), and seven faces' affinities 0.3 and 0.4 eV off on average, and up to 0.9 and 1.2; the surface energy is untested."}, "notes": ["The band edges are the crystal's own, and leave out the face's states in the gap, which either side may hold.", "The cut isn't flat, but goes round some atoms.", "The cut breaks 18.2 Ba–O (2.68 to 2.92 Å) bonds per nm², for the two new faces together.", "The slab's two sides differ, so its energy and stress are their means, and any pair of numbers is in the order of the terminations.", "The slab is bare and stoichiometric. A learned potential (PET-OMat) chose its cut and starting positions, from which r²SCAN relaxed it, with its middle held. A reconstruction may have been missed.", "The remaining notes are on the crystal's structure and ground state.", "The gap in r²SCAN is typically 20 to 30% too narrow, by our tests."], "caution": "Some of these results are doubtful; see the notes after them.", "values": {"mean_surface_energy_J_per_m2": 0.63, "ionisation_energy_eV": [7.0, 7.21], "electron_affinity_eV": [0.6, 0.81], "ionisation_energy_hse06_eV": [7.86, 8.06], "electron_affinity_hse06_eV": [0.32, 0.53], "filled_surface_states_above_valence_top_eV": 0.55, "empty_surface_states_below_conduction_bottom_eV": 0.77, "mean_tensile_surface_stress_averaged_over_directions_N_per_m": 1.1, "outer_atoms_move_out_from_slab_middle_A": [{"O": -0.06}, {"O": -0.14}]}, "structure": {"cell": {"a": 7.136, "c": 6.996}, "sites": [["Ba", "3a", 0.3939, 0, "2/3"], ["B", "3a", 0.9069, 0, "2/3"], ["P", "3b", 0.3891, 0, "1/6"], ["O", "3b", 0.9596, 0, "1/6"], ["O", "6c", 0.1391, 0.3216, 0.9633], ["O", "6c", 0.1433, 0.5702, 0.7006]], "relaxed_in": "r²SCAN", "starting_structure": "a measured one from the Crystallography Open Database", "slab": {"atoms": 192, "thickness_A": 18.7, "surface_cell": {"a": 7.0, "b": 18.88, "gamma": 90.0}}}, "ground_state": {"method": "r²SCAN", "program": "dft", "energy_above_hull_meV_per_atom": 0, "magnetic_order": "none"}, "notes_on_the_results": {"notes": ["The lowest of the face's empty states lies only 1.37 eV under the lower of the two vacuum levels. If it's on that side, it may reach well outside the face.", "The gap is wider than any in our tests, so the band edges may be off by more than in those."]}, "run_times": {"this_property": ["The learned potential PET-OMat, first guess at the structure, which DFT may not use (24 atoms): 15 s on 4 vCPUs (AMD EPYC).", "The learned potential PET-OMat, screening and relaxations of candidate slabs, 3 runs (at most 128 atoms): from 2.5 min (1 face) to 11 min (12 faces) on 16 vCPUs (AMD EPYC), summing to 17 min.", "r²SCAN relaxation in a fixed cell, 6 runs (cell with vacuum): from 37 s (48 atoms, 9 k-points, 7 steps) to 2.6 min (192 atoms, 3 k-points, 6 steps) on 16 vCPUs (AMD EPYC), summing to 7.9 min.", "r²SCAN single point, 13 runs: from 17 s (72 atoms, 6 k-points, cell with vacuum) to 3.6 min (192 atoms, 6 k-points, cell with vacuum) on 16 vCPUs (AMD EPYC), summing to 18 min.", "r²SCAN single point, 4 runs: from 25 s (24 atoms, 36 k-points) to 40 s (24 atoms, 66 k-points) on 4 vCPUs (AMD EPYC), summing to 2.3 min.", "r²SCAN single point with band energies, 3 runs (cell with vacuum): from 2.6 min (120 atoms, 6 k-points, bands at 17 k-points) to 9.3 min (192 atoms, 6 k-points, bands at 11 k-points) on 16 vCPUs, summing to 15 min.", "r²SCAN single point with band energies, 2 runs (24 atoms, bands at 1 k-point): 12 s (18 k-points) and 13 s (3×3×3 k-mesh) on 4 vCPUs (AMD EPYC).", "HSE06 single point (24 atoms, 18 k-points): 18 s on 16 vCPUs (AMD EPYC).", "HSE06 single point, 2 runs (cell with vacuum): 8.4 min (72 atoms, 2 k-points) and 8.7 min (48 atoms, 4 k-points) on 16 vCPUs (AMD EPYC).", "HSE06 single point (120 atoms, 2 k-points, cell with vacuum): 32 min on 32 vCPUs (Intel Xeon).", "Together these used 37 vCPU-hours.", "These runs were for 4 cuts of its faces together."]}}